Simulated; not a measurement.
{"formula": "Ca3Ni2In3", "space_group": "C2/m", "property": "Bader charges", "method": {"name": "r²SCAN, with Bader's analysis of the density", "program": "our DFT code", "known_error": "In our tests on over 100 crystals, our DFT code's and VASP's mean charges of an element differed by 0.01 e in the median, and by about 0.3 e at most, in perchlorates, where our DFT code's match a calculation with all the electrons."}, "notes": ["Sites are numbered by element in the order of the structure's list, and are given only where an element's atoms differ by 0.05 e or more.", "A Bader charge is not an oxidation state: in a salt it's usually smaller, and in an alloy it also counts how the atoms share the space.", "Our own script averages the atoms' charges, and gives any maximum of the density on a bond between two like atoms of a non-metal or metalloid to those atoms.", "Electrons between the atoms, as in an electride, count as an atom's unless the density has a maximum there."], "values": {"mean_charges_e": {"Ca": 1.33, "Ni": -0.81, "In": -0.79}, "charges_of_unlike_sites_e": {"In1": -1.14, "In2": -0.62}, "mean_basin_volumes_Å3": {"Ca": 15.3, "Ni": 20.2, "In": 34.5}}, "structure": {"cell": {"a": 17.438, "b": 4.206, "c": 5.254, "beta": 99.72}, "sites": [["Ca", "2a", 0, 0, 0], ["Ca", "4i", 0.1622, 0, 0.577], ["Ni", "4i", 0.2255, 0, 0.0854], ["In", "2d", 0, 0.5, 0.5], ["In", "4i", 0.3586, 0, 0.9264]], "relaxed_in": "r²SCAN", "starting_structure": "a calculated one from the Alexandria database"}, "ground_state": {"method": "r²SCAN", "program": "our DFT code", "energy_above_hull_meV_per_atom": 26, "magnetic_order": "none"}, "run_times": {"this_property": ["Our DFT code, r²SCAN single point with Bader charges (8 atoms, 512 k-points): 14 s on 16 vCPUs (AMD EPYC)."]}}